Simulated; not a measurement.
{"formula": "Cs2S2O6", "space_group": "P6_3mc", "property": "band gap", "method": {"name": "HSE06, without phonons or spin–orbit coupling, but for the values that name the coupling", "program": "dft"}, "values": {"band_gap_eV": 6.95, "gap_type": "direct", "valence_top_at": "Γ", "conduction_bottom_at": "Γ", "least_direct_gap_eV": 6.95, "band_gap_with_spin_orbit_eV": 6.95}, "structure": {"cell": {"a": 6.349, "c": 11.672}, "sites": [["Cs", "2a", 0, 0, 0], ["Cs", "2b", "1/3", "2/3", 0.2395], ["S", "2b", "1/3", "2/3", 0.7207], ["S", "2b", "1/3", "2/3", 0.9053], ["O", "6c", 0.2044, 0.7956, 0.6909], ["O", "6c", 0.4619, 0.5381, 0.9376]], "relaxed_in": "r²SCAN", "starting_structure": "a measured one from the Crystallography Open Database"}, "ground_state": {"method": "r²SCAN", "program": "dft", "energy_above_hull_meV_per_atom": 18, "band_gap_eV": 6.11, "magnetic_order": "none"}, "notes_on_the_results": {"notes": ["Spin–orbit coupling doesn't change the gap in r²SCAN on this structure, and so is taken not to change HSE06's."], "on_the_method": {"known_error": "In our tests on 19 crystals other than halides to which it gave over 6 eV, HSE06 missed the measured gap, mostly an edge of absorption, by 0.65 eV on average, and was usually too narrow."}}, "run_times": {"this_property": ["HSE06 single point with band energies (20 atoms, 18 k-points, bands at 2 k-points): 22 s on 16 vCPUs (AMD EPYC).", "r²SCAN+SOC single point with band energies (20 atoms, 32 k-points, with a search for the band edges over many further k-points): 51 s on 16 vCPUs (AMD EPYC).", "Together these used 19 vCPU-minutes.", "Of these, the runs added for a study of the band edges with spin–orbit coupling (methods run: r²SCAN+SOC) used 14 vCPU-minutes.", "A calculation may also rest on runs that weren't added for it."]}}